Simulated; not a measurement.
{"series": "Guests making the same hops into vacancies of amorphous VN: hop 3, between sites of V", "what_changes": "the guest", "about": "These values are gathered from the members' own records, and the series may have further members that aren't given here. A pair of members is compared in the methods that have both. The methods disagree on it if two put it in opposite orders, each by more than any stated margin, and it's otherwise too close to tell if one is within that margin. Signs are counted likewise. A percentage is null where the mean size is within the margin. Agreement between methods doesn't show that they're right.", "quantities": [{"quantity": "the energy of putting the guest on that site, against both elements, in eV", "methods_and_checks": ["Plane-wave PAW DFT, on paths that a learned potential proposed, in cells of 100 to 120 atoms that learned potentials quenched. The other methods are single points on them, and PBEsol's and RPBE's are scaled to their own volumes. This sort of host hasn't been checked. In metallic glasses, changes between guests in the main method's mean activation over the host's own atom missed those in measured activation energies of diffusion by 105% of their size. Sites differ, and one guest's barriers in one host scatter by a median 60% of their mean."], "members": [{"member": "Li"}, {"member": "Be"}, {"member": "B"}, {"member": "Na"}, {"member": "Mg"}, {"member": "Al"}, {"member": "Si"}, {"member": "P"}, {"member": "K"}, {"member": "Ti"}, {"member": "Cr"}, {"member": "Mn"}, {"member": "Fe"}, {"member": "Co"}, {"member": "Ni"}, {"member": "Cu"}, {"member": "Zn"}, {"member": "Ga"}, {"member": "Ge"}, {"member": "Y"}, {"member": "Zr"}, {"member": "Nb"}, {"member": "Mo"}, {"member": "Ru"}, {"member": "Rh"}, {"member": "Pd"}, {"member": "Ag"}, {"member": "In"}, {"member": "Sn"}, {"member": "Sb"}, {"member": "La"}, {"member": "Hf"}, {"member": "Ta"}, {"member": "W"}, {"member": "Re"}, {"member": "Ir"}, {"member": "Pt"}, {"member": "Au"}, {"member": "Bi"}]}, {"quantity": "the guest's binding to the vacancy, positive where they attract, in eV", "methods_and_checks": ["Plane-wave PAW DFT, on paths that a learned potential proposed, in cells of 100 to 120 atoms that learned potentials quenched. The other methods are single points on them, and PBEsol's and RPBE's are scaled to their own volumes. This sort of host hasn't been checked. In metallic glasses, changes between guests in the main method's mean activation over the host's own atom missed those in measured activation energies of diffusion by 105% of their size. Sites differ, and one guest's barriers in one host scatter by a median 60% of their mean."], "members": [{"member": "Li"}, {"member": "Be"}, {"member": "B"}, {"member": "Na"}, {"member": "Mg"}, {"member": "Al"}, {"member": "Si"}, {"member": "P"}, {"member": "K"}, {"member": "Ti"}, {"member": "Cr"}, {"member": "Mn"}, {"member": "Fe"}, {"member": "Co"}, {"member": "Ni"}, {"member": "Cu"}, {"member": "Zn"}, {"member": "Ga"}, {"member": "Ge"}, {"member": "Y"}, {"member": "Zr"}, {"member": "Nb"}, {"member": "Mo"}, {"member": "Ru"}, {"member": "Rh"}, {"member": "Pd"}, {"member": "Ag"}, {"member": "In"}, {"member": "Sn"}, {"member": "Sb"}, {"member": "La"}, {"member": "Hf"}, {"member": "Ta"}, {"member": "W"}, {"member": "Re"}, {"member": "Ir"}, {"member": "Pt"}, {"member": "Au"}, {"member": "Bi"}]}, {"quantity": "the hop's barrier, in eV", "methods_and_checks": ["Plane-wave PAW DFT, on paths that a learned potential proposed, in cells of 100 to 120 atoms that learned potentials quenched. The other methods are single points on them, and PBEsol's and RPBE's are scaled to their own volumes. This sort of host hasn't been checked. In metallic glasses, changes between guests in the main method's mean activation over the host's own atom missed those in measured activation energies of diffusion by 105% of their size. Sites differ, and one guest's barriers in one host scatter by a median 60% of their mean."]}, {"quantity": "the energy of forming the vacancy beside the guest and making the hop, over that for the host's own atom, in eV", "methods_and_checks": ["Plane-wave PAW DFT, on paths that a learned potential proposed, in cells of 100 to 120 atoms that learned potentials quenched. The other methods are single points on them, and PBEsol's and RPBE's are scaled to their own volumes. This sort of host hasn't been checked. In metallic glasses, changes between guests in the main method's mean activation over the host's own atom missed those in measured activation energies of diffusion by 105% of their size. Sites differ, and one guest's barriers in one host scatter by a median 60% of their mean."]}]}